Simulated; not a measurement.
{"formula": "Mg4Ag2Zn2Ga", "space_group": "P-1", "property": "orbital make-up of the electronic states", "method": {"name": "r²SCAN, with Löwdin's projections of the states", "program": "our DFT code", "known_error": "In our tests on 61 crystals, our DFT code and VASP agreed within 0.05 eV on a centre and 1 point on a share nine times in ten, but another choice of orbitals often changes a share by 10 to 60% of itself, and typically moves a centre by 0.1 eV, or by 0.3 for an early metal's d and 0.7 for a metal's p."}, "notes": ["Our DFT code projects the states on free atoms' orbitals, made orthogonal by Löwdin's method, and our own script averages over energy, so counts and shares are approximate.", "A shell's centre is the mean energy of the middle 80% of its filled states, over all its element's atoms, and its marks are the means around their 10% and 90% points. Its count includes its share of the bonds, so a formally empty shell has one too.", "In our tests against measurement (in arXiv:1505.05245 and arXiv:2007.11150), r²SCAN put the d states of Zn and Cd 1.6 to 3.2 eV too high.", "Energies are from the Fermi level, and states are counted down to −12 eV, or −17 for Zn 3d, Ga 4s and Ga 4p. A shell may have gaps between its marks, so its centre is a mean and needn't be a level. Weight in a distant band can pull a mark far out, and the centre too.", "Densities of states are of both spins, and are converged to about 5%, except beside narrow peaks and in dips. Those at the Fermi level are averaged over about 0.1 eV, so beside a steep edge they take in its tail."], "caution": "Some of these results are doubtful; see the notes after them.", "values": {"filled_shells": {"Ag 4d": {"electrons_per_atom": 9.9, "centre_eV": -5.43, "lower_mark_eV": -6.0, "upper_mark_eV": -4.6}, "Zn 3d": {"electrons_per_atom": 10.0, "centre_eV": -7.74, "lower_mark_eV": -8.1, "upper_mark_eV": -7.5}, "Ga 4s": {"electrons_per_atom": 1.6, "centre_eV": -6.62, "lower_mark_eV": -8.9, "upper_mark_eV": -2.2}, "Ga 4p": {"electrons_per_atom": 3.5, "centre_eV": -3.07, "lower_mark_eV": -6.3, "upper_mark_eV": -0.7}}, "states_at_the_fermi_level_per_eV_per_atom": 0.23, "mean_states_per_eV_per_atom_in_ranges_from_the_fermi_level": {"−1.5 to 0 eV": 0.29, "−0.3 to 0 eV": 0.25, "0 to 0.3 eV": 0.24, "0 to 1.5 eV": 0.29}, "shares_at_the_fermi_level_percent": {"Ga 4p": 17, "Ga 4s": 3, "Ag 4d": 3, "the rest": 77}, "states_at_the_fermi_level_per_eV_per_atom_of_its_element": {"Ag 4d": 0.028, "Zn 3d": 0.005, "Ga 4s": 0.066, "Ga 4p": 0.36}}, "structure": {"cell": {"a": 5.197, "b": 5.217, "c": 6.637, "alpha": 71.27, "beta": 72.84, "gamma": 82.84}, "sites": [["Mg", "2i", 0.3319, 0.772, 0.6913], ["Mg", "2i", 0.4035, 0.7994, 0.2184], ["Ag", "2i", 0.2081, 0.3809, 0.13], ["Zn", "2i", 0.1663, 0.332, 0.578], ["Ga", "1a", 0, 0, 0]], "relaxed_in": "r²SCAN", "starting_structure": "a calculated one from the Alexandria database"}, "ground_state": {"method": "r²SCAN", "program": "our DFT code", "energy_above_hull_meV_per_atom": 112, "magnetic_order": "none"}, "notes_on_the_results": {"notes": ["Within 1.5 eV of the Fermi level the density of states, per eV and atom and averaged over about 0.1 eV, is highest (0.33) at −1.25 eV. Within 1.5 eV of the Fermi level it is lowest (0.22) at −0.05 eV.", "The rest of the states lies in shells that aren't named, such as most elements' outer s, or in no orbital, as between the atoms. At the Fermi level it is so large that the named shells are a poor description. Most metals' empty p shells aren't projected on, so their neighbours' counts and shares take in part of that weight."]}, "run_times": {"this_property": ["Our DFT code, r²SCAN single point with density of states (9 atoms, 294 k-points, 1,859-point k-mesh for the density of states): 46 s on 16 vCPUs (AMD EPYC)."]}}